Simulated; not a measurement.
{"formula": "Cs2La2PaS6", "space_group": "C2/m", "property": "refractive index and optical absorption", "method": {"name": "r²SCAN+rVV10 by independent particles, moved to HSE06's gap, without excitons, local fields, phonons or spin–orbit coupling", "program": "dft", "known_error": "We have no test on magnets, and in our tests on 54 other crystals with direct gaps over 1.2 eV, it missed the refractive index measured below the gap by 3% on average."}, "notes": ["Spin–orbit coupling, which is left out, splits a partly filled f shell, and may change the gap and this spectrum markedly.", "The onsets share the error of HSE06's gap. We have no test on such magnets, and in our tests on four magnetic dioxides of actinides HSE06 missed the measured gap by 0.3 eV on average.", "Coordinates of k are in the reciprocal axes of the conventional cell.", "The remaining notes are on the crystal's structure and ground state.", "Few compounds of Pa have been made, so a missing competing phase is likelier than usual.", "A partly filled 5f shell has several states in r²SCAN, and a calculation can end in one that is up to 0.1 eV per atom above the lowest, with another gap and another ranking of the magnetic orders.", "r²SCAN puts the filled 5f levels of protactinium too high and the empty ones too low, so the real gap may be much wider than r²SCAN's.", "With spin–orbit coupling a gap in r²SCAN+rVV10 is usually too narrow, so it needn't be nearer the real one than the gap without.", "r²SCAN+rVV10 can choose the wrong magnetic order, or give one to a crystal that really has none."], "caution": "Some of these results are doubtful; see the notes after them.", "structure": {"cell": {"a": 7.332, "b": 12.612, "c": 8.496, "beta": 106.94}, "sites": [["Cs", "4g", 0, 0.1702, 0], ["La", "4h", 0, 0.3343, 0.5], ["Pa", "2c", 0, 0, 0.5], ["S", "4i", 0.2532, 0, 0.3178], ["S", "8j", 0.2196, 0.16, 0.6816]], "relaxed_in": "r²SCAN+rVV10", "starting_structure": "a calculated one from the Alexandria database"}, "values": {"refractive_index_at_long_wavelengths": 2.07, "electronic_permittivity": 4.3, "refractive_index_at_589_nm": 2.42, "refractive_index_at_589_nm_by_polarisation": {"perpendicular to the ab plane": 2.07, "along a": 2.55, "along b": 2.62}, "birefringence_at_long_wavelengths": 0.153, "birefringence_at_589_nm": 0.554, "abbe_number": null, "onset_of_direct_absorption_at_1_per_μm_eV": 2.05, "onset_above_band_gap_eV": 0.05, "onset_of_direct_absorption_at_10_per_μm_eV": 2.17, "direct_absorption_at_589_nm_per_μm": 4.7, "efficiency_of_an_ideal_solar_cell_0.5_μm_thick_by_direct_absorption_percent": 17.6}, "ground_state": {"method": "r²SCAN+rVV10", "program": "dft", "energy_above_hull_meV_per_atom": 32, "magnetic_order": "ferromagnetic", "kind_of_order_is_decided_in_this_method": false}, "notes_on_the_results": {"notes": ["Every transition is moved up by 1.25 eV, which makes the least direct gap 2.00 eV, as in HSE06. That is also its band gap, to within 0.02 eV.", "The transition across r²SCAN+rVV10's least direct gap, at the zone-boundary point k = (0, 1, 0), is weak: its Kane energy 2|p|²/m is 0.04 eV, as a mean over polarisations. The first transition at that point whose mean Kane energy is 1 eV or more lies 2.60 eV higher.", "Some polarisation reaches 1 per μm at 2.01 eV, and at 2.10 eV all of them do, a spread of 0.10 eV. The first polarisation lies at 10° from a and the last perpendicular to the ab plane, 78° apart.", "Up to 9 eV, the mean ε₂, smoothed by 0.1 eV, has peaks of 1.0 at 2.2 eV, 5.0 at 5.0 eV and 6.5 at 8.4 eV.", "Light of 589 nm lies above the direct gap, so the index there is the real part of a complex one, which we haven't tested and which can change fast with the wavelength. The mean index doesn't rise from 656 nm to 486, where it is 2.21 and 2.12, so it has no Abbe number.", "Sunlight (AM1.5G) offers 14.7 mA/cm² above the band gap of 1.99 eV, of which a film 500 nm thick on a mirror, with no reflection at its front, absorbs 11.3. With only the radiative loss of a perfect absorber with that gap, a film's efficiency would be 17.6%. That is as uncertain as the absorption near the edge.", "The shift exceeds the gap that it corrects, so the strength of the absorption near the edge is uncertain. Where that absorption is strong, the index is uncertain too, even at long wavelengths. In a magnet one shift for all transitions is crude, and those within an ion's own shell, which colour many such crystals, are missing. With Pa, spin–orbit coupling could lower the edge by anything from almost nothing to about 1.2 eV, and no value from this spectrum is corrected for that. If p, d or f levels of Pa form a band edge, spin–orbit coupling mixes them, which can brighten a weak or forbidden transition, though not one that parity forbids, and can shrink the spread between polarisations. r²SCAN+rVV10 misplaces the f levels of La and Pa, so the transitions from or to them are unreliable.", "The remaining notes are on the crystal's structure and ground state.", "The ground state's moments on protactinium are the spins alone, without the orbital moments that spin–orbit coupling brings. The real moments on protactinium, and their order, may be quite different, or they may vanish.", "The magnetic order is undecided, since the lowest states are too close to rank with confidence."]}, "run_times": {"this_property": ["HSE06 single point with band energies, 2 runs (11 atoms, 3×3×3 k-mesh, bands at 7 k-points, spin-polarised): 3.4 to 8.7 min each on 16 vCPUs.", "PBEsol+U single point, 2 runs (11 atoms, 8 k-points, spin-polarised): 16 s to 3.6 min each on 4 vCPUs (Intel Xeon).", "PBEsol+U search for the lowest filling of the orbitals (11 atoms, 8 k-points, spin-polarised, light settings): 46 s on 4 vCPUs (AMD EPYC).", "r²SCAN+rVV10 single point with independent-particle optics, 2 runs (11 atoms, 100 k-points, spin-polarised): 47 s (1 k-point for the optics, 55 empty bands) and 4.9 min (101 empty bands, k·p interpolation between the k-points) on 16 vCPUs.", "Together these used 5.0 vCPU-hours."]}}